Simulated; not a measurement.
{"formula": "CsRb3In2Br6", "space_group": "C2/m", "property": "orbital make-up of the electronic states", "method": {"name": "r²SCAN+rVV10, with Löwdin's projections of the states", "program": "our DFT code", "known_error": "In our tests on 61 crystals, our DFT code and VASP agreed within 0.05 eV on a centre and 1 point on a share nine times in ten, but another choice of orbitals often changes a share by 10 to 60% of itself, and typically moves a centre by 0.1 eV, or by 0.3 for an early metal's d and 0.7 for a metal's p."}, "notes": ["Our DFT code projects the states on free atoms' orbitals, made orthogonal by Löwdin's method, and our own script averages over energy, so counts and shares are approximate.", "A shell's centre is the mean energy of the middle 80% of its filled states, over all its element's atoms, and its marks are the means around their 10% and 90% points. Its count includes its share of the bonds, so a formally empty shell has one too.", "Energies are from the valence-band top, and states are counted down to −17 eV. A shell may have gaps between its marks, so its centre is a mean and needn't be a level. Weight in a distant band can pull a mark far out, and the centre too.", "The shares of the highest filled and the lowest empty state are means over any states that are degenerate with them. Those within 0.3 eV can differ, since a flatter band nearby can outweigh that state.", "The rest of the states lies in shells that aren't named, such as most elements' outer s, or in no orbital, as between the atoms. Most metals' empty p shells aren't projected on, so their neighbours' counts and shares take in part of that weight.", "The empty d shell of Cs isn't projected on, so the other atoms' shares take in part of that weight.", "These states are calculated without spin–orbit coupling, which would split Br 4p, Cs 5p, In 5p and Rb 4p.", "The remaining notes are on the crystal's structure and ground state.", "The gap of a halide in r²SCAN+rVV10 is typically 25 to 35% too narrow, by our tests."], "structure": {"cell": {"a": 21.069, "b": 4.822, "c": 9.67, "beta": 103.91}, "sites": [["Cs", "2a", 0, 0, 0], ["Rb", "2c", 0, 0, 0.5], ["Rb", "4i", 0.3347, 0, 0.1702], ["In", "4i", 0.3302, 0, 0.6647], ["Br", "4i", 0.1719, 0, 0.091], ["Br", "4i", 0.1705, 0, 0.577], ["Br", "4i", 0.4977, 0, 0.7358]], "relaxed_in": "r²SCAN+rVV10", "starting_structure": "a calculated one from the Alexandria database"}, "values": {"filled_shells": {"Cs 5p": {"electrons_per_atom": 6.0, "centre_eV": -7.32, "lower_mark_eV": -7.4, "upper_mark_eV": -7.1}, "Rb 4p": {"electrons_per_atom": 6.0, "centre_eV": -9.94, "lower_mark_eV": -10.0, "upper_mark_eV": -9.8}, "In 5s": {"electrons_per_atom": 1.9, "centre_eV": -2.14, "lower_mark_eV": -3.7, "upper_mark_eV": 0.0}, "In 5p": {"electrons_per_atom": 0.8, "centre_eV": null, "lower_mark_eV": null, "upper_mark_eV": -1.7}, "Br 4p": {"electrons_per_atom": 5.6, "centre_eV": -1.69, "lower_mark_eV": -2.5, "upper_mark_eV": -1.0}}, "shares_within_0.3_eV_of_the_valence_band_top_percent": {"Br 4p": 55, "In 5s": 42, "the rest": 3}, "shares_within_0.3_eV_of_the_conduction_band_bottom_percent": {"In 5p": 66, "Br 4p": 4, "the rest": 29}, "shares_of_the_highest_filled_state_percent": {"Br 4p": 55, "In 5s": 43, "the rest": 2}, "shares_of_the_lowest_empty_state_percent": {"In 5p": 61, "Br 4p": 2, "the rest": 36}}, "ground_state": {"method": "r²SCAN+rVV10", "program": "our DFT code", "energy_above_hull_meV_per_atom": 56, "magnetic_order": "none"}, "notes_on_the_results": {"notes": ["Part of In 5p lies far down, among the s bands, which pull its lower mark down to −13.9 eV, and can pull its centre too, which comes out at −3.46 eV, so neither is given as a value.", "The highest energy at which Cs 5p holds most of the states is −7.23 eV, and the next band begins 3.50 eV above that. The highest energy at which Rb 4p holds most of the states is −9.73 eV, and the next band begins 2.25 eV above that."]}, "run_times": {"this_property": ["Our DFT code, r²SCAN+rVV10 single point with density of states (12 atoms, 108 k-points, 864-point k-mesh for the density of states): 2.2 min on 16 vCPUs (Intel Xeon)."]}}